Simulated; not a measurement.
{"formula": "KMgCl3", "space_group": "P4/mbm", "property": "quasiparticle band gap", "method": {"name": "G₀W₀ from r²SCAN, without phonons or spin–orbit coupling", "program": "dft", "known_error": "In our tests on 11 crystals to which it gave over 7 eV, G₀W₀ from r²SCAN missed the measured band gap by 0.45 eV on average and by up to 0.9, and was too wide in all five oxides and too narrow in three of four fluorides."}, "notes": ["Excitons absorb light below this gap: in our calculations on halides by 0.1 eV in a network with a narrow gap, as in PbI₂, and by 0.5 to 2.3 eV where the gap is wide or the complexes are separate, as in NaCl, LiF and Cs₂TiBr₆.", "The DFT code gives the quasiparticle levels, and our own scripts extrapolate them in plane waves and k-points and interpolate them onto a denser mesh of k-points."], "caution": "The crystal's structure or ground state is in some doubt; see the notes after the results.", "structure": {"cell": {"a": 6.912, "c": 5.058}, "sites": [["K", "2c", 0, 0.5, 0.5], ["Mg", "2a", 0, 0, 0], ["Cl", "2b", 0, 0, 0.5], ["Cl", "4g", 0.2006, 0.7006, 0]], "relaxed_in": "r²SCAN", "starting_structure": "a calculated one from the Materials Cloud three-dimensional crystals database, as copied in the data set Massive Atomic Diversity"}, "values": {"band_gap_eV": 8.07, "gap_type": "indirect", "valence_top_at": "Z", "conduction_bottom_at": "Γ", "least_direct_gap_eV": 8.37, "least_direct_gap_at": "Γ", "numerical_error_eV": 0.07, "quasiparticle_weight_at_valence_top": 0.82, "quasiparticle_weight_at_conduction_bottom": 0.86, "gap_between_the_same_states_in_r²SCAN_eV": 5.46, "gap_between_the_same_states_with_bare_exchange_eV": 13.5}, "ground_state": {"method": "r²SCAN", "program": "dft", "energy_above_hull_meV_per_atom": 13, "band_gap_eV": 5.46, "magnetic_order": "none"}, "notes_on_the_results": {"notes": ["On 32 k-points, with the screening and the empty bands cut off at 100 eV, G₀W₀'s gap is an unconverged 7.71 eV. Extrapolating the mesh, from 8 and 32 points, changes that by −0.01 eV. Extrapolating the basis, by runs with harder PAW files and cutoffs of up to 260 eV on a coarser mesh, and by a remainder that is fitted to higher cutoffs in small cells, changes it by +0.37 eV. The numerical error is about ±0.07 eV, mostly from the basis.", "The remaining notes are on the crystal's structure and ground state.", "The crystal lies 13 meV per atom above another structure of this formula, one from Alexandria in space group Pnma."]}, "run_times": {"this_property": ["G₀W₀@r²SCAN quasiparticle energies with their ground state, 5 runs (10 atoms): from 7 s (2 k-points, 589 bands, 100 eV screening cutoff) to 45 s (32 k-points, 589 bands, 100 eV screening cutoff) on 4 vCPUs, summing to 1.7 min.", "G₀W₀@r²SCAN quasiparticle energies with their ground state (10 atoms, 2 k-points, 2,341 bands, 260 eV screening cutoff): 25 s on 16 vCPUs (Intel Xeon).", "r²SCAN single point with band energies (10 atoms, 48 k-points, bands at 5 k-points): 6 s on 4 vCPUs (Intel Xeon).", "Together these used 14 vCPU-minutes."]}}